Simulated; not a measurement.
{"formula": "ScFe2NiC", "space_group": "P4/mmm", "property": "orbital make-up of the electronic states", "method": {"name": "r²SCAN, with Löwdin's projections of the states", "program": "our DFT code", "known_error": "In our tests on 61 crystals, our DFT code and VASP agreed within 0.05 eV on a centre and 1 point on a share nine times in ten, but another choice of orbitals often changes a share by 10 to 60% of itself, and typically moves a centre by 0.1 eV, or by 0.3 for an early metal's d and 0.7 for a metal's p."}, "notes": ["Our DFT code projects the states on free atoms' orbitals, made orthogonal by Löwdin's method, and our own script averages over energy, so counts and shares are approximate.", "A shell's centre is the mean energy of the middle 80% of its filled states, over all its element's atoms, and its marks are the means around their 10% and 90% points. Its count includes its share of the bonds, so a formally empty shell has one too.", "Energies are from the Fermi level, and states are counted down to −12 eV, or −17 for Sc 3d and C 2p. A shell may have gaps between its marks, so its centre is a mean and needn't be a level. Weight in a distant band can pull a mark far out, and the centre too.", "Densities of states are of both spins, and are converged to about 5%, except beside narrow peaks and in dips. Those at the Fermi level are averaged over about 0.1 eV, so beside a steep edge they take in its tail.", "The rest of the states lies in shells that aren't named, such as most elements' outer s, or in no orbital, as between the atoms. Most metals' empty p shells aren't projected on, so their neighbours' counts and shares take in part of that weight.", "The d shell of Sc is wide enough to take in part of the neighbours' states, so its weight in the filled states and at the Fermi level can be too high.", "The remaining notes are on the crystal's structure and ground state.", "r²SCAN puts the magnetic metals Cr, Fe and Co too low in energy beside many of their compounds, so one that has been made can seem unstable, most of all where that element is among its competing phases.", "r²SCAN can give a metal moments that are too large, or that the real one lacks, and can choose the wrong order."], "caution": "The crystal's structure or ground state is in some doubt; see the notes after the results.", "structure": {"cell": {"a": 3.899, "c": 3.877}, "sites": [["Sc", "1a", 0, 0, 0], ["Fe", "2e", 0, 0.5, 0.5], ["Ni", "1c", 0.5, 0.5, 0], ["C", "1d", 0.5, 0.5, 0.5]], "relaxed_in": "r²SCAN", "starting_structure": "a calculated one from the Alexandria database"}, "values": {"filled_shells": {"Sc 3d": {"electrons_per_atom": 1.9, "centre_eV": -2.2, "lower_mark_eV": -4.8, "upper_mark_eV": -0.5}, "Fe 3d": {"electrons_per_atom": 6.7, "centre_eV": -2.37, "lower_mark_eV": -4.6, "upper_mark_eV": -0.7}, "Ni 3d": {"electrons_per_atom": 8.8, "centre_eV": -2.22, "lower_mark_eV": -4.0, "upper_mark_eV": -0.9}, "C 2p": {"electrons_per_atom": 3.6, "centre_eV": -5.14, "lower_mark_eV": -6.7, "upper_mark_eV": -1.9}}, "states_at_the_fermi_level_per_eV_per_atom": 0.57, "mean_states_per_eV_per_atom_in_ranges_from_the_fermi_level": {"−1.5 to 0 eV": 0.96, "−0.3 to 0 eV": 0.46, "0 to 0.3 eV": 0.61, "0 to 1.5 eV": 0.46}, "shares_at_the_fermi_level_percent": {"Fe 3d": 39, "Ni 3d": 21, "Sc 3d": 18, "C 2p": 7, "the rest": 16}, "states_at_the_fermi_level_per_eV_per_atom_of_its_element": {"Sc 3d": 0.52, "Fe 3d": 0.55, "Ni 3d": 0.59, "C 2p": 0.2}}, "ground_state": {"method": "r²SCAN", "program": "our DFT code", "energy_above_hull_meV_per_atom": 190, "magnetic_order": "antiferromagnetic"}, "notes_on_the_results": {"notes": ["Within 1.5 eV of the Fermi level the density of states, per eV and atom and averaged over about 0.1 eV, is highest (1.41) at −0.85 eV. Within 1.5 eV of the Fermi level it is lowest (0.16) at +0.65 eV.", "The remaining notes are on the crystal's structure and ground state.", "In its magnetic order, a distortion shifts atoms by up to 0.02 Å, which is averaged out in the structure that is given."]}, "run_times": {"this_property": ["Our DFT code, r²SCAN single point with density of states (20 atoms, 225 k-points, 1,377-point k-mesh for the density of states, spin-polarised): 31 s on 16 vCPUs (AMD EPYC)."]}}